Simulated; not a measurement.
{"formula": "Ag2BiSbSe4", "space_group": "Imma", "property": "point defect", "of": {"defect": "Sr on Ag's site", "site": ["Ag", "4a", 0, 0, 0]}, "method": {"name": "r²SCAN supercell at one k-point, searched from several starting structures in PBEsol, corrected for its size, and set against HSE06's band edges", "program": "VASP 6.6.1, with our DFT code for the band edges and the permittivity, and pydefect 0.10.1 for the correction"}, "notes": ["Only the nearest neighbours are listed, so longer bonds may be left out.", "The remaining notes are on the crystal's structure and ground state.", "r²SCAN puts Cu's and Ag's filled d levels too high, so such a compound's gap is typically 0.6 to 1.1 eV too narrow, and can close."], "caution": "Some of these results are doubtful; see the notes after them.", "values": {"host_band_gap_eV": 0.66, "stable_charges": [1, 0], "further_charges_may_be_stable": true, "transition_levels": [{"charges": "+1/0", "above_valence_band_eV": 0.66, "below_conduction_band_eV": 0.0, "kind": "shallow donor"}], "formation_energy_with_fermi_level_at_valence_band_top_eV": {"+1": 0.21, "0": 0.87}, "formation_energy_with_fermi_level_in_mid_gap_eV": 0.54, "growth_for_these_energies": {"favours_the_defect": "most", "chemical_potentials_from_elements_at_0_K_eV": {"Sr": -4.34, "Ag": 0.0}, "in_equilibrium_with": ["the phases into which the crystal would decompose, in its place", "elemental Ag", "solid AgBiSe₂ from the Materials Project", "solid Bi₂Se₃ from the Materials Project", "solid Sr₄Bi₆Se₁₃ from the Materials Project"]}}, "structure": {"cell": {"a": 8.181, "b": 8.224, "c": 11.604}, "sites": [["Ag", "4a", 0, 0, 0], ["Ag", "4c", 0.25, 0.25, 0.25], ["Bi", "4b", 0, 0, 0.5], ["Sb", "4d", 0.25, 0.25, 0.75], ["Se", "8h", 0, 0.0015, 0.246], ["Se", "8i", 0.2419, 0.25, 0.0007]], "relaxed_in": "r²SCAN", "starting_structure": "a calculated one from the Alexandria database"}, "ground_state": {"method": "r²SCAN", "program": "our DFT code", "energy_above_hull_meV_per_atom": 18, "magnetic_order": "none"}, "notes_on_the_results": {"notes": ["Charges from +1 to −1 were calculated, in a supercell of 64 atoms whose images lie 11.6 Å apart. There, at one mean-value k-point, away from Γ, VASP relaxed ten defect structures with PBEsol, and then, with r²SCAN, the best at each charge that the defect held. A relaxation stops, often at its first step in the second functional, once it is predicted to gain under 4 meV more in the first or 8 meV in the second, and that gain is counted. One that runs out of steps may have up to 50 meV left. The size correction (after Kumagai and Oba) uses a static permittivity of 80 to over 200 by axis. Of two sites it is on the one that is lowest at a charge of +1, by 0.08 eV in PBEsol. Its other charges were started only there, and on another site its levels may differ.", "Aligned by the mean electrostatic potential, HSE06's valence-band top lies 0.22 eV below r²SCAN's, and its conduction-band bottom 0.07 eV above r²SCAN's, whose gap is 0.37 eV with the supercell's settings. These values leave out spin–orbit coupling, which narrows the ground state's gap by 0.08 eV. Unless it is said below, a deep level stays put while those edges move, so its depth changes by that edge's shift.", "The level (+1/0) is shallow: no deeper state of its electron was found by a search that began in PBEsol, and a hydrogen-like model with a calculated band mass of 0.22 free-electron masses binds it by under 0.01 eV.", "At a charge of +1, it has 6 Se at 2.97 Å, where Ag had 6 Se at 2.85 Å.", "These energies put the crystal 18 meV per atom above its competing phases of other formulas, which is within the functional's error, so it is taken as level with them, which narrows the chemical potentials' range or fixes them.", "At a charge of −1 the extra electrons spread widely from each of the search's usual starting structures that settled in PBEsol, whose conduction band lies too low. So three distorted starting structures were relaxed again at a k-point where that band lies 0.56 eV higher. The lowest structure that kept those electrons localised wasn't the best at that charge back at the usual k-point. A DX centre isn't ruled out."], "on_the_method": {"known_error": "Twenty donors' levels were 0.15 eV from measured ones on average, but the seven deeper than 0.1 eV were 0.4 off and the worst 1.4; formation energies were 0.5 eV off for Schottky and Frenkel pairs, nearly all in halides, and a like calculation of neutral oxygen vacancies was 0.8 eV off."}}, "run_times": {"this_property": ["Our DFT code, HSE06 single point with band energies (16 atoms, 48 k-points, bands at 9 k-points): 6.2 min on 16 vCPUs (Intel Xeon).", "Our DFT code, HSE06 single point (16 atoms, 48 k-points): 3.6 min on 16 vCPUs (Intel Xeon).", "Our DFT code, r²SCAN single point with band energies (16 atoms, 48 k-points, bands at 4 k-points): 32 s on 4 vCPUs (Intel Xeon).", "Our DFT code, r²SCAN DFPT Γ-point phonons, permittivity and Born charges with their ground state (16 atoms, 72 k-points, 7×7×7 k-mesh for the density and further k-points of its own for the field's response): 9.0 min on 16 vCPUs (Intel Xeon).", "Our DFT code, r²SCAN DFPT Γ-point phonons with their ground state (16 atoms, 6×6×6 k-mesh): 6.0 min on 16 vCPUs (Intel Xeon).", "pydefect, finite-size charge corrections, 10 runs: 2 to 3 s each on 4 vCPUs (AMD EPYC), summing to 25 s.", "Its runs, timed or not, include those on the perfect crystal, and any on an element, but not those behind its hull of competing phases."]}}